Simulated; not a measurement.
{"film": "amorphous InGaZnO₄ (cooled at 3 K/ps)", "defect": "one added H", "method": "Plane-wave PAW DFT in VASP 6.6.1, with the potentials In_d, Ga_d_GW, Zn, O and H, at 450 eV, in a periodic amorphous cell of about 72 metal atoms, made self-consistent at the one k-point (¼, ¼, ¼). Each run begins with a rough one in PBEsol, which in a charged cell gives a BRMIX warning, as it starts from neutral atoms. Every run is a single point at a structure that r²SCAN relaxed in our DFT code, in a cell that a learned potential had quenched. A defect's structure is a minimum from a search about one site. It needn't be the lowest there, nor its charge the stable one. The cell has one defect for about 100 O, and a uniform background cancels any charge. Its O are matched to the perfect film's by the least movement, which also names any vacant site, and a distance from the defect is from the nearest of that site and its H. r²SCAN and LAK are meta-GGAs, and HSE06 is a screened hybrid. A quadrupole coupling, as NMR sees it, is C_Q = eQV_zz/h, where V_zz is the largest principal value in size of the electric field gradient at the nucleus, with the atoms at rest and no spin. η is that tensor's asymmetry, from 0 to 1, and near 1 the sign of C_Q means little. Q is 2.85783 for ²H, −25.58 for ¹⁷O, 772 for ¹¹⁵In, 107 for ⁷¹Ga and 122 for ⁶⁷Zn, in mb (Pyykkö, Mol. Phys. 116, 1328, 2018), the last good to 8%. The cores are frozen, so their polarisation is left out. The atoms described are any H, any hydroxyl's O, the nearest metal to any H on metal and, where electrons are trapped, the nearby metal or pair of metals whose spheres gain most s electrons in r²SCAN. Beside an H, those must also match the metals that hold the electrons in our DFT code. If that leaves no O or no metal, the most changed one is added, which is that within 4 Å whose 1s level the defect moves most, up or down. In, Ga and Zn count as bonded to O within 2.65, 2.35 and 2.5 Å, and to H within 2.45, 2.2 and 2.25, and H to O within 1.3.", "film's_making": "The film is modelled by 8 cubic, periodic and stoichiometric cells of 168 atoms, with no surface and no hydrogen of their own. A learned potential cooled each from a melt, at 3 K/ps from 1,900 to 700 K, at no pressure. r²SCAN relaxed the cells to zero pressure, though a cube keeps a shear stress of about 1 GPa, and aged them: it put a vacancy (neutral, and +2) or a proton at each O, or a hydride beside each metal atom, relaxed, undid that and relaxed again, and kept any form that was over 0.04 eV lower with no O–O or metal–metal bond. A wider search can still find lower ones. A sputtered or ALD film isn't made so, and its structure may differ.", "known_errors": "Against PySCF's r²SCAN with all electrons in 11 small molecules, the gradients at In, Ga and Zn were on average 10 to 12% too small with the usual potentials, and 2 to 4% with semicore ones, which free the next s and p shells. With either they were about 4% too small at O, and 3% too large at H. In four cells of amorphous InGaZnO₄, semicore potentials raised In's by 10%, Ga's by 9% and Zn's by 4%. No value here is corrected for that. In five defects' cells with the usual potentials, a cutoff of 600 eV or four k-points moved an element's in r²SCAN by under 1% on average. No larger cell was tried, and no second code has repeated a film.", "lab_check": "Against seven measured couplings of Zn, Ga and O in crystalline oxides and hydroxides, r²SCAN's median miss was 20%, which misses our bar of 15%, LAK's 20% and HSE06's 18%. r²SCAN's were 20 to 26% too small at three Ga, 43% at the one Zn, and up to 17% too large at three O. With semicore potentials, which we tried afterwards, its median miss was 18%. We found none at In or H, or in a film.", "series": "Quadrupole couplings: added H atoms in amorphous InGaZnO₄ (cooled at 3 K/ps)", "cell": {"name": "cell 7, site 105", "atoms_with_no_defect": "In24 Ga24 Zn24 O96", "side_Å": 12.9, "film's_density_g/cm³": 5.88}, "charge": "+1", "hydrogen_is": "a hydroxyl", "atoms_within_4_Å_of_the_defect_or_described_below,_by_their_numbers_in_this_cell,_xyz_in_Å": "H 168: 0.00 0.00 0.00; O 138: 0.39 -0.25 0.85; O 105: -1.19 1.07 -1.23; Zn 67: 0.82 1.47 1.96; Ga 45: 1.86 -1.38 1.18; Zn 55: -1.32 -1.81 1.45; O 91: -1.48 -2.29 -0.36; In 9: 0.53 0.87 -2.56; O 95: 1.17 2.45 -0.97; O 144: -0.79 2.50 1.52; O 121: 2.16 -0.44 -2.16; In 11: -0.84 3.04 -0.58; Ga 32: -2.96 0.64 -1.13; O 104: -1.48 -0.56 2.88; O 117: 1.35 -3.06 0.63; O 152: -3.39 0.73 0.64; Zn 59: 0.01 -3.45 -0.79; O 147: 2.71 1.55 1.69; O 154: 1.74 -1.21 2.99; O 134: -0.46 -0.54 -3.74; O 92: 3.60 -1.14 0.67; In 20: -2.51 1.62 2.43", "about_this_form": ["The film doesn't go back once this defect is undone, so its changes include a lasting rearrangement."], "nuclei": [{"nucleus": "²H of atom 168", "is": "a hydroxyl's H", "neighbours_(and_how_many_O_each_metal_has)": "nearest O at 0.974 and 2.02 Å; its O has Ga at 1.88 Å (4 O), Zn at 2.09 Å (4 O), Zn at 2.39 Å (4 O)", "C_Q_MHz": {"r²SCAN": 0.27, "LAK": 0.27, "HSE06": 0.271}, "η": {"r²SCAN": 0.02, "LAK": 0.02, "HSE06": 0.02}}, {"nucleus": "¹⁷O of atom 138", "is": "a hydroxyl's O", "neighbours_(and_how_many_O_each_metal_has)": "Ga at 1.88 Å (4 O), Zn at 2.09 Å (4 O), Zn at 2.39 Å (4 O); H at 0.974 Å", "from_the_defect_Å": 0.97, "in_the_perfect_film": "Ga at 1.83 Å (4 O), Zn at 1.88 Å (4 O), Zn at 2.02 Å (4 O)", "moved_from_there_Å": 0.54, "in_the_perfect_film_in_r²SCAN": {"C_Q_MHz": 3.65, "η": 0.05}, "C_Q_MHz": {"r²SCAN": -6.16, "LAK": -6.28, "HSE06": -6.27}, "η": {"r²SCAN": 0.52, "LAK": 0.49, "HSE06": 0.51}}, {"nucleus": "⁶⁷Zn of atom 55", "is": "the most changed metal within 4 Å", "neighbours": "O at 1.88, 1.91, 2.08 and 2.39 Å; nearest metal Zn at 3.08 Å", "from_the_defect_Å": 2.67, "in_the_perfect_film": "O at 1.90, 1.94, 2.02 and 2.27 Å; nearest metal Zn at 2.99 Å", "moved_from_there_Å": 0.32, "in_the_perfect_film_in_r²SCAN": {"C_Q_MHz": 42.4, "η": 0.62}, "C_Q_MHz": {"r²SCAN": 43.7, "LAK": 44.5, "HSE06": 44.2}, "η": {"r²SCAN": 0.87, "LAK": 0.86, "HSE06": 0.93}}], "other_atoms_within_4_Å": {"columns": "the atom (and its neighbours), its distance from the defect in Å, C_Q in MHz in the perfect film in r²SCAN, the same here in r²SCAN, LAK and HSE06, and η here in r²SCAN", "rows": ["O 105 (In2Ga) 2.02 5.17 4.44 4.15 4.66 0.70", "Zn 67 (4 O) 2.58 23.2 -24.1 -24.6 -24.8 0.98", "Ga 45 (4 O) 2.60 12.8 13.3 13.5 13.9 0.46", "O 91 (GaZn2) 2.75 5.34 5.17 4.89 5.35 0.37", "In 9 (6 O) 2.75 269 208 206 221 0.30", "O 95 (In4, was In4Zn) 2.88 0.75 -1.64 1.55 -1.73 0.99", "O 144 (In2Zn2) 3.03 2.63 1.77 1.69 1.87 0.58", "O 121 (In2Ga) 3.09 5.26 4.81 4.47 5.03 0.28", "In 11 (5 O) 3.21 150 189 186 198 0.69", "Ga 32 (4 O) 3.23 18.1 20.5 20.6 21.3 0.31", "O 104 (In3Zn) 3.29 2.34 2.16 2.09 2.24 0.64", "O 117 (Ga2Zn) 3.40 4.91 5.02 4.58 5.26 0.16", "O 152 (In2Ga) 3.52 4.34 4.58 4.17 4.86 0.60", "Zn 59 (4 O) 3.54 -11.7 -13.1 -13.1 -13.4 0.16", "O 147 (InGaZn2) 3.55 -2.29 3.42 3.20 3.57 0.71", "O 154 (In2Ga) 3.67 4.15 4.18 3.83 4.44 0.53", "O 134 (In2Zn) 3.81 5.38 5.33 4.88 5.59 0.38", "O 92 (InGa2) 3.84 5.81 5.75 5.33 6.02 0.50", "In 20 (6 O) 3.85 244 267 266 281 0.07"]}, "run_times": ["r²SCAN ground state, with core levels and field gradients, in VASP, 2 runs (168 to 169 atoms): 711 to 1,044 s each on 16 vCPUs (Intel Xeon).", "LAK ground state, with core levels and field gradients, in VASP (169 atoms): 770 s on 16 vCPUs (Intel Xeon).", "HSE06 ground state, with core levels and field gradients, in VASP (169 atoms): 4,087 s on 16 vCPUs (AMD EPYC)."]}